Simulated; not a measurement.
{"formula": "YbNiAl", "space_group": "P-62m", "property": "relaxed structure and formation energy", "method": {"name": "r²SCAN", "program": "our DFT code", "known_error": "On alloys and other crystals with few anions or none in our tests, it missed measured formation enthalpies by 0.05 eV per atom and volumes by 1.5% on average."}, "notes": ["The values with spin–orbit coupling rest on a further run, with no atom moved. All the others leave it out. In our tests on six compounds, our DFT code and VASP differed by 0.01 eV per atom on average in the coupling's effect on the formation energy.", "The hull is built from a list of measured and predicted phases of these elements, in the same method. Most of those were relaxed by a learned potential and then loosely by DFT, which in a few left the potential's cell as it was.", "In our tests the cohesive energies of 22 transition metals missed by 0.4 eV per atom on average, and a compound carries its elements' errors in proportion.", "The states at the Fermi level are averaged over about 0.1 eV.", "A label such as Ni1 counts that element's sites, in the structure's order.", "The formation energy is relative to fcc Yb, ferromagnetic fcc Ni and fcc Al.", "r²SCAN binds trivalent Yb too weakly, by about 0.6 eV for each Yb atom beyond its usual error, and divalent YbCl₂ by 0.4, in our tests against measurement. It also puts Yb's filled 4f levels too high, which narrows the gap of a compound of divalent Yb or closes it."], "caution": "Some of these results are doubtful; see the notes after them.", "values": {"formation_energy_eV_per_atom": -0.482, "energy_above_hull_meV_per_atom": 33, "cohesive_energy_eV_per_atom": 3.9, "band_gap_eV": 0.0, "states_at_fermi_level_per_eV_per_atom": 1.1, "unenhanced_sommerfeld_coefficient_mJ_per_K2_per_mol_of_atoms": 2.6, "density_g_per_cm3": 8.18, "volume_Å3_per_atom": 17.5, "magnetic_order": "none", "formation_energy_with_spin_orbit_eV_per_atom": -0.515, "band_gap_with_spin_orbit_eV": 0.0, "states_at_fermi_level_with_spin_orbit_per_eV_per_atom": 1.69, "dimensions_of_bonding": 3, "is_polar": false, "nearest_neighbours_Å": {"Ni–Al": 2.53, "Yb–Ni": 2.83}, "neighbours": {"Yb": "5 Ni (4 at 2.83 and 1 at 2.86 Å), 6 Al (2 at 3.06 and 4 at 3.15 Å) and 4 Yb at 3.56 Å", "Ni1": "6 Al at 2.53 Å and 3 Yb at 2.86 Å", "Ni2": "3 Al at 2.67 Å and 6 Yb at 2.83 Å", "Al": "4 Ni (2 at 2.53 and 2 at 2.67 Å), 2 Al at 2.81 Å and 6 Yb (2 at 3.06 and 4 at 3.15 Å)"}, "shortest_distances_of_other_pairs_Å": {"Ni–Ni": 3.89}, "lowest_mixture_of_other_formulas": [{"formula": "Yb2Ni2Al", "space_group": "Immm", "share_of_atoms": 0.556, "formation_energy_eV_per_atom": -0.458, "structure_is_by_analogy": true}, {"formula": "YbNiAl2", "space_group": "Cmcm", "share_of_atoms": 0.444, "formation_energy_eV_per_atom": -0.587, "structure_is_from": "the Materials Project"}], "energy_above_that_mixture_meV_per_atom": 33}, "structure": {"cell": {"a": 6.842, "c": 3.886}, "sites": [["Yb", "3f", 0.4173, 0, 0], ["Ni", "1a", 0, 0, 0], ["Ni", "2d", "1/3", "2/3", 0.5], ["Al", "3g", 0.7629, 0, 0.5]], "relaxed_in": "r²SCAN", "before_relaxation": {"source": "a calculated one from the Materials Project", "space_group": "P-62m", "cell": {"a": 6.743, "c": 4.121}, "sites": [["Yb", "3f", 0.4181, 0, 0], ["Ni", "1a", 0, 0, 0], ["Ni", "2d", "1/3", "2/3", 0.5], ["Al", "3g", 0.765, 0, 0.5]]}}, "measured": ["The measured magnetic order of its Yb atoms is antiferromagnetic, at low temperature (quoted by Pupo et al., Materials, 2022).", "The measured Néel temperature of its Yb atoms is 2.9 K (quoted by Matsumura et al., arXiv:cond-mat/0407549, 2004).", "A real order can be non-collinear, or repeat over a longer distance than any of the few arrangements that are calculated."], "notes_on_the_results": {"notes": ["DFT reaches this structure both by itself and after a learned potential has taken the relaxation's first steps. No distortion of lower symmetry was looked for, except any that an order of spins or orbitals brings, so the crystal may be unstable against one.", "Another structure of this formula, one built by analogy with a form of YbNiGa, in space group Pnma, lies 31 meV per atom below the crystal. That structure has a formation energy of −0.513 eV per atom and 17.6 Å³ per atom, and is listed with 12 atoms in its primitive cell. On its own mesh of k-points, that structure's gap is zero in r²SCAN.", "No lower state came from starting with parallel or opposed spins.", "Spin–orbit coupling's change in the states at the Fermi level is so large that it may come from a sharp peak in the density of states, and is then unreliable."]}, "run_times": {"relaxation_and_ground_state": ["Our DFT code, r²SCAN single point, 12 runs: from 19 s (9 atoms, 225 k-points, light settings) to 3.6 min (9 atoms, 225 k-points, spin-polarised, light settings) on 4 vCPUs (AMD EPYC), summing to 17 min.", "Our DFT code, r²SCAN single point, 3 runs (18 atoms, spin-polarised, light settings): from 2.6 min to 6.0 min (both of those: 180 k-points) on 16 vCPUs, summing to 14 min.", "Our DFT code, r²SCAN relaxation, 3 runs (9 atoms): from 92 s (360 k-points, 2 steps) to 3.1 min (270 k-points, 9 steps) on 4 vCPUs (AMD EPYC), summing to 6.3 min.", "Our DFT code, r²SCAN relaxation (9 atoms, 637 k-points, 5 steps): 54 s on 16 vCPUs (AMD EPYC).", "Our DFT code, r²SCAN single point with band energies (9 atoms, 360 k-points, bands at 144 k-points): 35 s on 16 vCPUs (Intel Xeon).", "Our DFT code, r²SCAN single point with density of states (9 atoms, 200 k-points, 1,600-point k-mesh for the density of states): 62 s on 4 vCPUs (AMD EPYC).", "Our DFT code, r²SCAN+SOC single point with density of states (9 atoms, 200 k-points, 1,600-point k-mesh for the density of states): 2.1 min on 16 vCPUs (AMD EPYC).", "Together these used 6.2 vCPU-hours."]}}